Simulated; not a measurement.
{"formula": "Ba4Nb2O9", "space_group": "P6_3/m", "property": "lattice thermal conductivity", "of": {"temperature_K": 300}, "method": {"name": "the phonons' Boltzmann equation by relaxation times, with three-phonon and isotope scattering, and wave-like tunnelling between branches, on forces from r²SCAN", "program": "The DFT code and phono3py 4.13, with our own scripts for the force constants", "known_error": "In our tests near 300 K, some in PBEsol, crystals that were too anharmonic for this method or had imaginary modes came out at 0.3 to 4 times the measured value."}, "notes": ["The crystal is taken as perfectly ordered, and any mixing of its elements on one kind of site, as in a solid solution, would usually lower the conductivity, and greatly if their masses differ widely.", "The remaining notes are on the crystal's structure and ground state.", "In a wide-gap oxide of Ti, V, Nb, Ta, Mo or W, the gap in r²SCAN is typically 0 to 15% below the measured edge of absorption, by our tests."], "caution": "Some of these results are doubtful; see the notes after them.", "values": {"conductivity_W_per_m_K": null}, "structure": {"cell": {"a": 6.09, "c": 16.548}, "sites": [["Ba", "2a", 0, 0, 0.25], ["Ba", "2b", 0, 0, 0], ["Ba", "4f", "1/3", "2/3", 0.1352], ["Nb", "4f", "1/3", "2/3", 0.6591], ["O", "6h", 0.4731, 0.0431, 0.25], ["O", "12i", 0.1102, 0.3554, 0.6088]], "relaxed_in": "r²SCAN", "starting_structure": "a calculated one from the Materials Project"}, "ground_state": {"method": "r²SCAN", "program": "dft", "energy_above_hull_meV_per_atom": 0, "magnetic_order": "none"}, "notes_on_the_results": {"notes": ["The conductivity isn't settled, since the fitted force constants give imaginary phonons, among them one of 4i cm⁻¹ at M (in the Brillouin zone of P6_3/m), with 40% of its kinetic energy on Ba, 35% on O and 25% on Nb, which may be the fit's error or a real instability.", "With the imaginary modes simply left out, phono3py gives 1.1 W/(m K) at 300 K, as a mean over directions, with principal values from 0.94 to 1.1. That is by relaxation times and tunnelling, and without four-phonon scattering. It may be far off, and counts as no value. In our test in DFT, five real crystals with modes of up to 110i cm⁻¹ came out at 0.3 to 1.9 times their measured conductivities.", "In its harmonic spectrum, by frozen waves, a mode at Γ or on the zone's boundary is too soft, beside the calculation's noise, to be sure of its frequency or that it's real."]}, "run_times": {"this_property": ["Drawing of randomly displaced supercells: 2 s on 4 vCPUs (Intel Xeon).", "r²SCAN single point, 52 runs: from 15 s (90 atoms, 2 k-points) to 2.7 min (150 atoms, 3 k-points) on 16 vCPUs, summing to 42 min.", "r²SCAN DFPT permittivity and Born charges with their ground state (30 atoms, 32 k-points): 8.2 min on 16 vCPUs (Intel Xeon).", "phono3py, harmonic phonons, after a fit of force constants to given forces (30 atoms, 147 q-points): 1.8 min on 16 vCPUs (AMD EPYC).", "phono3py, phonon Boltzmann transport by relaxation times with three-phonon scattering, after a fit of force constants to given forces (30 atoms, 147 q-points): 2.1 min on 16 vCPUs (Intel Xeon).", "Together these used 14 vCPU-hours."]}}